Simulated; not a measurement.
{"property": "hyperfine couplings of a paramagnetic defect, as ESR and ENDOR would see them", "host": "hafnon, HfSiO₄", "formula": "HfSiO4", "defect": "vanadium (V, which isn't a vacancy) on a site of Hf", "symbol": "V_Hf", "charge": -2, "spin_S": "3/2", "method": "Every coupling is calculated by DFT, and not measured, in the plane-wave PAW program VASP 6.6.1 (a patched build), with the tensors as in Szász, Hornos, Marsman and Gali (Phys. Rev. B 88, 075202). Each is under its method's name: the screened hybrid HSE06; DD-PBE0, an unscreened hybrid with a share of 1/ε∞ = 0.269 of exact exchange (with ε∞ from r²SCAN in our DFT code); the meta-GGA r²SCAN; or the GGA PBEsol. With less exact exchange a trapped carrier tends to spread further. The cell has 180 sites, on r²SCAN's lattice from our DFT code, with the Γ point alone, a cutoff of 400 eV and the PAW files Hf_sv, O, Si_GW and V_pv. The starting structure and the spin came from an earlier search over sites, shapes and spins, in r²SCAN and HSE06 in our DFT code. HSE06 relaxed it at that spin, aiming at forces under 0.05 eV/Å. Each method was then made self-consistent at that one structure and spin, from HSE06's orbitals. The contact term includes VASP's perturbative term for the core's polarisation at O and V, which VASP finds with a GGA's potential in every method. It leaves out the frozen core's polarisation at Hf and Si. No quadrupole coupling is given for Hf, as the field gradient there depends too much on the PAW file or on spin–orbit coupling. No zero-field splitting is given, since this method can't give one for spins on heavier atoms or on separate anions. The calculation is scalar-relativistic, with no spin–orbit coupling, and so has no g shift and no orbital term. It has no vibrations either. Nuclear spins, moments and abundances are from EasySpin's table, after Stone (IAEA INDC(NDS)-0658 and 0650). For V the quadrupole moment is from Stone's later table (INDC(NDS)-0833).", "lab_check": "For transition-metal guests' own nuclei, the method missed its check against 28 measured couplings: HSE06's median error in a coupling's size was 39%, with 8 within 30%. DD-PBE0's was 39%, r²SCAN's 51% and PBEsol's 48%. Even the 16 d³ and d⁵ ions of V to Fe, which have little orbital moment, were all too small in size in HSE06, by 30 to 57%. The 5 d⁷ and d⁸ ions of Co, Ni and Cu, whose orbital term is left out, were all too large, by 15 to 216%. For nuclei other than transition-metal guests' own, the method passed its check against 73 measured couplings of 45 centres: HSE06's median error in a coupling's size was 7%, with 65 within 30%. DD-PBE0's was 7%, r²SCAN's 10% and PBEsol's 19%. HSE06's median error in 16 measured quadrupole couplings' sizes was 8%, and 58 of 71 centres had the point group of their source's model. Signs weren't checked, and many of the measured values were read from abstracts or from others' tables. Another 8 measured centres have no finished calculation.", "known_error": "In tests in HSE06 on a few centres, the largest coupling of the atom with the most spin changed by up to 7% in a cell twice as large (5 centres, in SiC, AlN, Si₃N₄ and HfO₂), by up to 3% with a higher cutoff and finer grids (9 centres), and by under 1% when relaxed further (10). In the first two of those tests, weaker couplings changed by up to 11% and 6%. All of those were at the Γ point. For five more centres in smaller cells of InGaZnO₄, In₂O₃ and ZnO, three of them at a mean-value point, the higher cutoff and finer grids changed none by over 4%. In narrower gaps the spin reaches further, and the errors are larger: for Se⁺ in Si, in PBEsol, 512 sites on a mesh changed the nearest Si's coupling by about 20%, and a weaker one by over a factor of two. Each PAW file was tested on a few small radicals or free ions, against all-electron X2C in PySCF in the same functional, with the coupling's operator by our own code. Each isotope below has VASP's error in a for the worst test with s-like spin, and for the worst with pure p or d spin, whose a comes from polarisation alone, where there was such a test. Those errors are percentages of the all-electron HSE06 value, and a positive one lies on the side away from zero. With p or d spin, much of r²SCAN's and PBEsol's difference from HSE06 in a is this error in the core's treatment, so b and the atoms' spins compare the functionals more fairly. The field gradients weren't tested in that way. Quadrupole couplings of B, Zn, Ga, Ge and In may be somewhat off. Searching 47 defects again, with three times the random moves, found a state that was over 0.1 eV lower at 5 of their 154 stable charges (3%), all in oxides.", "definitions": "Couplings are for H = S·A·I, with the state's whole spin S, and include the sign of the isotope's magnetic moment. The isotropic part a is the contact term. The axial part b is half of the dipolar principal value of largest size, so an axial tensor has a + 2b along its axis and a − b across it. At g = 2, 28.0 MHz splits a line by 1 mT. Vzz is the electric field gradient's principal value of largest size, and η is |Vxx − Vyy|/|Vzz|. In the methods other than HSE06, b and Vzz are from the principal values whose axes lie nearest to HSE06's. An atom's spin is the net spin, in electrons, of all the space that is nearer to it than to any other atom, so a vacancy's is shared among its neighbours. The parts by angular momentum are those within its PAW sphere, which misses much of a diffuse orbital and can take in some of a neighbour's. Places are in Å from the defect's middle. They and the axes are in the Cartesian frame of the primitive cell below. A small v is a vacancy.", "notes": ["Spin lies in the d shell of V. Except in high-spin d⁵ and octahedral d³, the missing orbital term can change its couplings by up to a factor of three, or even their sign."], "structure_in_HSE06": {"in_words": "One V lies 0.31 Å from an 8-fold site of Hf, with 8 O at 2.12 to 2.74 Å and 1 Si at 2.73 Å.", "atoms_as_element_x_y_z_spin": ["V 0.00 0.00 0.00 2.73", "O 0.00 2.12 -0.08 0.03", "O 0.00 -2.12 -0.08 0.03", "O 1.27 0.00 -1.75 0.03", "O -1.28 0.00 -1.75 0.03", "O 2.11 0.00 0.68 0.03", "O -2.12 0.00 0.68 0.03", "Si 0.00 0.00 -2.73 0.00", "O 0.00 1.32 2.40 0.02", "O 0.00 -1.32 2.41 0.02"]}, "spin_on_all_atoms_by_element": {"HSE06": {"Hf": 0.02, "O": 0.23, "Si": 0.02, "V": 2.73}, "DD-PBE0": {"Hf": 0.01, "O": 0.23, "Si": 0.02, "V": 2.73}, "r²SCAN": {"Hf": 0.03, "O": 0.24, "Si": 0.02, "V": 2.7}, "PBEsol": {"Hf": 0.05, "O": 0.28, "Si": 0.03, "V": 2.64}}, "isotopes": {"⁵¹V": {"I": "7/2", "γ/2π_MHz/T": 11.213, "Q_barn": -0.052, "natural_abundance_percent": 99.75, "tests_on_radicals": {"with pure d spin": {"all_electron_a_in_HSE06_MHz": -278, "VASP's_error_percent": {"HSE06": 1, "PBEsol": 5}}}}, "¹⁷O": {"I": "5/2", "γ/2π_MHz/T": -5.774, "Q_barn": -0.0256, "natural_abundance_percent": 0.038, "tests_on_radicals": {"with s-like spin": {"all_electron_a_in_HSE06_MHz": -275, "VASP's_error_percent": {"HSE06": 3, "r²SCAN": 15, "PBEsol": 6}}, "with pure p spin": {"all_electron_a_in_HSE06_MHz": -58.8, "VASP's_error_percent": {"HSE06": 5, "r²SCAN": 69, "PBEsol": 19}}, "VASP's_error_in_b_in_HSE06_percent": 2}}, "²⁹Si": {"I": "1/2", "γ/2π_MHz/T": -8.465, "natural_abundance_percent": 4.6832, "tests_on_radicals": {"with s-like spin": {"all_electron_a_in_HSE06_MHz": -416, "VASP's_error_percent": {"HSE06": 1, "r²SCAN": -5, "PBEsol": 2}}, "with pure p spin": {"all_electron_a_in_HSE06_MHz": -145, "VASP's_error_percent": {"HSE06": 3, "r²SCAN": -15, "PBEsol": 8}}, "VASP's_error_in_b_in_HSE06_percent": -1}}, "¹⁷⁷Hf": {"I": "7/2", "γ/2π_MHz/T": 1.728, "Q_barn": 3.37, "natural_abundance_percent": 18.6, "tests_on_radicals": {"with pure d spin": "none", "with s-like spin": {"all_electron_a_in_HSE06_MHz": 511, "VASP's_error_percent": {"HSE06": 10, "r²SCAN": 10, "PBEsol": 12}}, "VASP's_error_in_b_in_HSE06_percent": -7}}}, "about_the_shells": "No symmetry was imposed on the runs. The approximate point group has those of the crystal's operations that keep the nearby atoms within 0.07 Å (0.2 Å in a flexible network, if its bonds match), and the main spins and their couplings within 15%, in HSE06 or on a mesh if one was run. Spins and tensors are averaged over it, since the supercell and its k-point often have less symmetry than the defect. Where they split like nuclei by more than that, the group found is too low. A shell is the nuclei of one element that lie about as far from the defect's middle and whose principal values match within about 5% of the largest, by symmetry or by chance. Its values are their mean, and its place, neighbours and axis are those of one of them. Only the defect's own atoms, those with the most spin and the most strongly coupled are given, and none that lies nearly as close to the defect's image in the next cell. The values are for one frozen structure, whose spin can be gathered on fewer atoms than ESR finds. A real centre that hops or tunnels between like distortions shows their average, and one on another of the host's sites may differ.", "approximate_point_group": "C2v", "shells": [{"nucleus": "⁵¹V", "count": 1, "role": "the defect's own and the one with the most spin in HSE06", "place_Å": "0.00 0.00 0.00", "neighbours": "6 O at 2.12 to 2.22 Å", "spin_on_each_atom": {"HSE06": 2.732, "DD-PBE0": 2.735, "r²SCAN": 2.704, "PBEsol": 2.643}, "spin_in_its_sphere_in_HSE06": {"s": 0.012, "p": 0.013, "d": 2.662}, "isotropic_a_MHz": {"HSE06": -156, "DD-PBE0": -158, "PBEsol": -132}, "core's_part_of_a_in_HSE06_MHz": -231, "axial_b_MHz": {"HSE06": -4.35, "DD-PBE0": -4.35, "r²SCAN": -3.23, "PBEsol": -4.94}, "principal_values_in_HSE06_MHz": [-164, -156, -147], "quadrupole_coupling_eQVzz/h_MHz": {"HSE06": 3.23, "DD-PBE0": 3.23, "r²SCAN": 3.24, "PBEsol": 3.26}, "η_in_HSE06": 0.26}, {"nucleus": "¹⁷O", "count": 2, "place_Å": "0.00 1.32 2.40", "from_the_nearest_atom_with_the_most_spin_Å": 2.74, "neighbours": "1 Si at 1.59 Å and 1 Hf at 2.00 Å", "spin_on_each_atom": {"HSE06": 0.021, "DD-PBE0": 0.021, "r²SCAN": 0.022, "PBEsol": 0.025}, "spin_in_its_sphere_in_HSE06": {"s": 0.002, "p": 0.007}, "isotropic_a_MHz": {"HSE06": -5.75, "DD-PBE0": -5.69, "r²SCAN": -6.74, "PBEsol": -7.14}, "core's_part_of_a_in_HSE06_MHz": 0.35, "axial_b_MHz": {"HSE06": -0.95, "DD-PBE0": -0.96, "r²SCAN": -0.99, "PBEsol": -0.91}, "principal_values_in_HSE06_MHz": [-7.64, -4.8, -4.8], "axis_of_b_in_HSE06": "0.00 0.48 0.88", "quadrupole_coupling_eQVzz/h_MHz": {"HSE06": -3.71, "DD-PBE0": -3.72, "r²SCAN": -3.47, "PBEsol": -3.31}, "η_in_HSE06": 0.24}, {"nucleus": "¹⁷O", "count": 2, "place_Å": "2.11 0.00 0.68", "from_the_nearest_atom_with_the_most_spin_Å": 2.22, "neighbours": "1 Si at 1.60 Å, 1 Hf at 2.16 Å and 1 V at 2.22 Å", "spin_on_each_atom": {"HSE06": 0.028, "DD-PBE0": 0.028, "r²SCAN": 0.028, "PBEsol": 0.031}, "spin_in_its_sphere_in_HSE06": {"s": 0.002, "p": 0.002}, "isotropic_a_MHz": {"HSE06": -5.79, "DD-PBE0": -5.73, "r²SCAN": -7.7, "PBEsol": -6.12}, "core's_part_of_a_in_HSE06_MHz": 0.03, "axial_b_MHz": {"HSE06": -0.6, "DD-PBE0": -0.6, "r²SCAN": -0.63, "PBEsol": -0.55}, "principal_values_in_HSE06_MHz": [-6.98, -5.62, -4.75], "axis_of_b_in_HSE06": "0.80 0.00 0.61", "quadrupole_coupling_eQVzz/h_MHz": {"HSE06": -2.78, "DD-PBE0": -2.79, "r²SCAN": -2.62, "PBEsol": -2.55}, "η_in_HSE06": 0.78}, {"nucleus": "²⁹Si", "count": 2, "place_Å": "3.27 0.00 1.79", "from_the_nearest_atom_with_the_most_spin_Å": 3.73, "neighbours": "4 O at 1.60 to 1.64 Å", "spin_on_each_atom": {"HSE06": 0.005, "DD-PBE0": 0.005, "r²SCAN": 0.006, "PBEsol": 0.007}, "spin_in_its_sphere_in_HSE06": {"s": 0.002, "p": 0.002, "d": 0.001}, "isotropic_a_MHz": {"HSE06": -5.25, "DD-PBE0": -5.12, "r²SCAN": -6.34, "PBEsol": -7.42}, "axial_b_MHz": {"HSE06": -0.47, "DD-PBE0": -0.47, "r²SCAN": -0.49, "PBEsol": -0.48}, "principal_values_in_HSE06_MHz": [-6.2, -4.88, -4.68], "axis_of_b_in_HSE06": "0.85 0.00 0.53"}, {"nucleus": "¹⁷O", "count": 2, "place_Å": "0.00 -2.12 -0.08", "from_the_nearest_atom_with_the_most_spin_Å": 2.12, "neighbours": "1 Si at 1.60 Å, 1 V at 2.12 Å and 1 Hf at 2.16 Å", "spin_on_each_atom": {"HSE06": 0.031, "DD-PBE0": 0.031, "r²SCAN": 0.032, "PBEsol": 0.034}, "spin_in_its_sphere_in_HSE06": {"s": -0.002, "p": -0.002}, "isotropic_a_MHz": {"HSE06": 4.15, "DD-PBE0": 4.07, "r²SCAN": 2.41, "PBEsol": 5.04}, "core's_part_of_a_in_HSE06_MHz": 0.01, "axial_b_MHz": {"HSE06": 0.18, "DD-PBE0": 0.19, "r²SCAN": 0.2, "PBEsol": 0.08}, "principal_values_in_HSE06_MHz": [4.51, 4.04, 3.92], "axis_of_b_in_HSE06": "0.00 0.12 0.99", "quadrupole_coupling_eQVzz/h_MHz": {"HSE06": -2.62, "DD-PBE0": -2.63, "r²SCAN": -2.46, "PBEsol": -2.32}, "η_in_HSE06": 0.95}, {"nucleus": "²⁹Si", "count": 1, "place_Å": "0.00 0.00 -2.73", "from_the_nearest_atom_with_the_most_spin_Å": 2.73, "neighbours": "4 O at 1.61 to 1.63 Å", "spin_on_each_atom": {"HSE06": 0.001, "DD-PBE0": 0.001, "r²SCAN": 0.001, "PBEsol": 0.003}, "spin_in_its_sphere_in_HSE06": {"p": -0.001}, "isotropic_a_MHz": {"HSE06": -1.59, "DD-PBE0": -1.59, "r²SCAN": -1.43, "PBEsol": -1.77}, "axial_b_MHz": {"HSE06": -0.69, "DD-PBE0": -0.69, "r²SCAN": -0.68, "PBEsol": -0.7}, "principal_values_in_HSE06_MHz": [-2.98, -0.92, -0.88], "axis_of_b_in_HSE06": "0.00 0.00 1.00"}, {"nucleus": "²⁹Si", "count": 2, "place_Å": "0.00 -3.29 -1.18", "from_the_nearest_atom_with_the_most_spin_Å": 3.49, "neighbours": "4 O at 1.60 to 1.64 Å", "spin_on_each_atom": {"HSE06": 0.003, "DD-PBE0": 0.003, "r²SCAN": 0.003, "PBEsol": 0.004}, "spin_in_its_sphere_in_HSE06": {"p": 0.001, "d": 0.001}, "isotropic_a_MHz": {"HSE06": -1.53, "DD-PBE0": -1.5, "r²SCAN": -1.88, "PBEsol": -2.25}, "axial_b_MHz": {"HSE06": -0.37, "DD-PBE0": -0.37, "r²SCAN": -0.36, "PBEsol": -0.33}, "principal_values_in_HSE06_MHz": [-2.27, -1.32, -1.01], "axis_of_b_in_HSE06": "0.00 0.96 0.29"}, {"nucleus": "¹⁷⁷Hf", "count": 2, "place_Å": "3.24 0.00 -1.16", "from_the_nearest_atom_with_the_most_spin_Å": 3.44, "neighbours": "8 O at 2.06 to 2.31 Å", "spin_on_each_atom": {"HSE06": 0.003, "DD-PBE0": 0.003, "r²SCAN": 0.006, "PBEsol": 0.011}, "spin_in_its_sphere_in_HSE06": {"d": 0.003}, "isotropic_a_MHz": {"HSE06": 1.94, "DD-PBE0": 1.92, "r²SCAN": 1.75, "PBEsol": 2.68}, "axial_b_MHz": {"HSE06": 0.1, "DD-PBE0": 0.1, "r²SCAN": 0.1, "PBEsol": 0.12}, "principal_values_in_HSE06_MHz": [2.14, 1.9, 1.79], "axis_of_b_in_HSE06": "1.00 0.00 -0.03"}], "agreement_between_methods": {"about": "Each is against HSE06. The overlap is 1 − Σ|s − s′|/Σ(|s| + |s′|) over all atoms, and is 1 where their spins are the same. The counts and the mean are over the shells above that have a principal value of 5 MHz or more in HSE06, and the mean is of the changes' sizes, in the principal value whose axis lies nearest to that of HSE06's largest. DD-PBE0 has nearly HSE06's share of exact exchange in this host, so their agreement is little test.", "DD-PBE0": {"overlap_of_the_atoms'_spins": 1.0, "shells_with_the_same_sign_of_a": "4 of 4", "same_strongest_shell": true, "mean_change_in_the_largest_principal_value_percent": 1}, "r²SCAN": {"overlap_of_the_atoms'_spins": 0.99, "shells_with_the_same_sign_of_a": "4 of 4", "same_strongest_shell": true, "mean_change_in_the_largest_principal_value_percent": 19}, "PBEsol": {"overlap_of_the_atoms'_spins": 0.97, "shells_with_the_same_sign_of_a": "4 of 4", "same_strongest_shell": true, "mean_change_in_the_largest_principal_value_percent": 17}}, "host_crystal": {"space_group": "I4_1/amd", "primitive_cell_Å": ["3.2906 3.2906 2.9854", "-3.2906 -3.2906 2.9854", "3.2906 -3.2906 -2.9854"], "supercell_matrix": [[3, 1, 1], [-1, 0, 2], [-2, -3, -2]], "nearest_image_Å": 13.7}, "run_times": ["a rough start in PBEsol or PBEsol+U, an HSE06 relaxation, and the couplings in HSE06 and then in the three other methods, in VASP (180 atoms): 10,475 s on 16 vCPUs (AMD EPYC)."]}